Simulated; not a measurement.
{"formula": "LiNiH3", "space_group": "Pm-3m", "property": "Bader charges", "method": {"name": "r²SCAN, with Bader's analysis of the density", "program": "our DFT code", "known_error": "In our tests on over 100 crystals, our DFT code's and VASP's mean charges of an element differed by 0.01 e in the median, and by about 0.3 e at most, in perchlorates, where our DFT code's match a calculation with all the electrons."}, "notes": ["A Bader charge is not an oxidation state: in a salt it's usually smaller, and in an alloy it also counts how the atoms share the space.", "Our own script averages the atoms' charges, and gives any maximum of the density on a bond between two like atoms of a non-metal or metalloid to those atoms.", "Electrons between the atoms, as in an electride, count as an atom's unless the density has a maximum there."], "structure": {"cell": {"a": 3.216}, "sites": [["Li", "1a", 0, 0, 0], ["Ni", "1b", 0.5, 0.5, 0.5], ["H", "3c", 0, 0.5, 0.5]], "relaxed_in": "r²SCAN", "starting_structure": "a calculated one from the Materials Cloud three-dimensional crystals database, as copied in the data set Massive Atomic Diversity"}, "values": {"mean_charges_e": {"Li": 0.9, "Ni": 0.23, "H": -0.38}, "mean_basin_volumes_Å3": {"Li": 3.4, "Ni": 12.2, "H": 5.9}}, "ground_state": {"method": "r²SCAN", "program": "our DFT code", "energy_above_hull_meV_per_atom": 0, "magnetic_order": "none"}, "run_times": {"this_property": ["Our DFT code, r²SCAN single point with Bader charges (5 atoms, 2,916 k-points): 4 s on 4 vCPUs (AMD EPYC)."]}}